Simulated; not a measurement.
{"formula": "Sr2P2Se6", "space_group": "P2_1/c", "property": "lattice thermal conductivity", "of": {"temperature_K": 600}, "method": {"name": "the phonons' Boltzmann equation with three-phonon, four-phonon and isotope scattering, and wave-like tunnelling between branches, on forces from r²SCAN+rVV10", "program": "The DFT code, phono3py 4.13 and FourPhonon 1.3, with our own scripts for the force constants", "known_error": "In our test of r²SCAN near 300 K on 7 crystals with such strongly damped phonons, it was typically a factor of 1.4 from the measured value, and mostly too low."}, "notes": ["The conductivity is a mean over directions, for the perfect lattice as it is at 0 K, whether or not that survives to this temperature.", "The force constants were fitted to the forces in 70 randomly displaced supercells, with Born charges found by perturbation theory with r²SCAN.", "The strongest bonds set the cubic forces' share, which says little of a loosely held atom.", "The carriers' medians are weighted by the heat that each mode carries, and that of the free path needn't be the product of the other two. These medians follow whichever modes still carry the heat, so more scattering can raise them.", "Branches are counted from the lowest at each wavevector.", "The phonons' mesh has 315 wavevectors, and a listed mode's share of the heat is that of all its equivalent wavevectors together. The modes nearest Γ also stand for the longer waves that the mesh misses, so their shares, and those of the lowest frequencies, depend on the mesh.", "Tunnelling between branches is in the conductivity, and is left out of the shares of the heat and of the medians.", "An element's sites are numbered in the order in which the structure lists them.", "Wavevectors q are in the reciprocal axes of the conventional cell.", "The remaining notes are on the crystal's structure and ground state.", "The gap in r²SCAN+rVV10 is typically 20 to 30% too narrow, by our tests."], "caution": "Some of these results are doubtful; see the notes after them.", "structure": {"cell": {"a": 6.984, "b": 7.794, "c": 11.883, "beta": 124.42}, "sites": [["Sr", "4e", 0.213, 0.1084, 0.2511], ["P", "4e", 0.1227, 0.6064, 0.0636], ["Se", "4e", 0.109, 0.1965, 0.9461], ["Se", "4e", 0.28, 0.6996, 0.959], ["Se", "4e", 0.3676, 0.0018, 0.7655]], "relaxed_in": "r²SCAN+rVV10", "starting_structure": "a measured one from the Crystallography Open Database"}, "values": {"conductivity_W_per_m_K": 0.74, "conductivity_by_axis_W_per_m_K": {"a": 0.72, "b": 0.69, "c": 0.85}, "principal_conductivities_W_per_m_K": [0.67, 0.69, 0.85], "isotopically_pure_conductivity_W_per_m_K": 0.74, "conductivity_in_100_nm_grains_W_per_m_K": 0.63, "conductivity_by_axis_within_one_100_nm_grain_W_per_m_K": {"a": 0.61, "b": 0.59, "c": 0.74}, "frequency_below_which_heat_is_carried_in_100_nm_grains_cm-1": {"50%": 32, "90%": 88}, "percent_of_heat_by_the_lowest_three_branches_in_100_nm_grains": 72, "lattice_thermal_diffusivity_mm2_per_s": 0.48, "isochoric_heat_capacity_MJ_per_m3_K": 1.52, "heat_carriers": {"median_free_path_nm": 14, "median_speed_km_per_s": 1.8, "median_lifetime_ps": 6.4, "percent_of_heat_capacity_that_carries_half_the_heat": 0.62}, "frequency_below_which_heat_is_carried_cm-1": {"50%": 30, "90%": 79}, "percent_of_heat_by_frequency_cm-1": {"0 to 20": 28, "20 to 40": 42, "40 to 60": 15, "60 to 80": 5, "80 to 100": 3, "100 to 120": 3, "over 120": 4}, "percent_of_heat_by_branch": {"1": 27, "2": 25, "3": 25, "4": 4, "5": 2, "6": 2, "7 to 60": 15}, "modes_that_carry_the_most_heat": [{"branch": 3, "at": "q = (0, 1/7, 0)", "equivalent_wavevectors": 2, "frequency_cm-1": 19, "speed_km_per_s": 3.0, "lifetime_ps": 22, "percent_of_heat": 3.4}, {"branch": 1, "at": "q = (1/9, 0, 0)", "equivalent_wavevectors": 2, "frequency_cm-1": 11, "speed_km_per_s": 2.1, "lifetime_ps": 36, "percent_of_heat": 2.6}, {"branch": 3, "at": "q = (1/9, 0, −1/5)", "equivalent_wavevectors": 2, "frequency_cm-1": 23, "speed_km_per_s": 3.6, "lifetime_ps": 13, "percent_of_heat": 2.6}, {"branch": 3, "at": "q = (1/9, 1/7, 0)", "equivalent_wavevectors": 4, "frequency_cm-1": 30, "speed_km_per_s": 3.2, "lifetime_ps": 8.2, "percent_of_heat": 2.4}, {"branch": 3, "at": "q = (1/9, 0, 0)", "equivalent_wavevectors": 2, "frequency_cm-1": 23, "speed_km_per_s": 3.5, "lifetime_ps": 12, "percent_of_heat": 2.3}, {"branch": 2, "at": "q = (1/9, 0, 0)", "equivalent_wavevectors": 2, "frequency_cm-1": 12, "speed_km_per_s": 1.9, "lifetime_ps": 40, "percent_of_heat": 2.2}, {"branch": 3, "at": "q = (1/9, 1/7, −1/5)", "equivalent_wavevectors": 4, "frequency_cm-1": 31, "speed_km_per_s": 3.4, "lifetime_ps": 6.7, "percent_of_heat": 2.1}, {"branch": 2, "at": "q = (1/9, 1/7, −1/5)", "equivalent_wavevectors": 4, "frequency_cm-1": 16, "speed_km_per_s": 2.1, "lifetime_ps": 18, "percent_of_heat": 2.1}], "heat_capacity_weighted_anharmonic_linewidth_percent_of_frequency": 4.1, "cubic_forces_at_classical_thermal_displacements_percent_of_harmonic": 25, "four_phonon_percent_of_heat_carrying_phonons_scattering": 12, "tunnelling_percent_of_conductivity": 25}, "ground_state": {"method": "r²SCAN+rVV10", "program": "dft", "energy_above_hull_meV_per_atom": 0, "magnetic_order": "none"}, "notes_on_the_results": {"notes": ["The direction of the lowest principal value lies 4° from the normal to b and c.", "The conductivity would be 18% higher without four-phonon scattering, and unchanged in the relaxation-time approximation.", "Our own correction for the longest sound waves, which phono3py's mesh samples poorly, gives 13% of the conductivity.", "The grains' walls are taken to scatter every phonon. The conductivity in grains includes 0.18 W/(m K) of tunnelling, which was calculated again with the walls' scattering added to the modes' widths. The values by axis within one grain include tunnelling.", "Tunnelling isn't calculated again for the mean values without four-phonon scattering and with one isotope of each element, but is held at 0.18 W/(m K).", "By the fitted force constants, the lowest optical mode at Γ is 57 cm⁻¹, with 72% of its kinetic energy on Se (38% on Se3 and 21% on Se1) and 25% on Sr; and the lowest mode of the waves that double the cell, at q = (1/2, 0, 0), is 31 cm⁻¹, with 58% of its kinetic energy on Se (26% on Se3 and 20% on Se1) and 34% on Sr. Under 40 cm⁻¹ the fit can be off by tens of cm⁻¹, and can hide a weak instability. A mode can be low because its atoms are heavy, so these shares needn't show which atom is held most loosely.", "At 600 K its phonons are strongly damped. Heat then also shifts their frequencies, which is left out, and can change the value by a third or more.", "A separate calculation of its harmonic spectrum, by frozen waves, found no imaginary mode at its own wavevectors."]}, "run_times": {"this_property": ["Drawing of randomly displaced supercells: 2 s on 4 vCPUs (Intel Xeon).", "r²SCAN+rVV10 single point, 26 runs: from 29 s (80 atoms, 3 k-points) to 5.7 min (100 atoms, 4 k-points) on 4 vCPUs, summing to 41 min.", "r²SCAN+rVV10 single point, 47 runs: from 17 s (60 atoms, 6 k-points) to 1.7 min (100 atoms, 9 k-points) on 16 vCPUs, summing to 26 min.", "r²SCAN+rVV10 single point (100 atoms, 9 k-points): 4 s on one H100 GPU.", "r²SCAN DFPT permittivity and Born charges with their ground state (20 atoms, 36 k-points, further k-points of its own for the field's response): 45 s on 16 vCPUs (AMD EPYC).", "phono3py and FourPhonon, phonon Boltzmann transport with three-phonon scattering and randomly sampled four-phonon processes, after a fit of force constants to given forces (20 atoms, 315 three-phonon q-points): 6.0 min on 16 vCPUs (AMD EPYC).", "Together these used 11 vCPU-hours and 4 s of an H100."]}}